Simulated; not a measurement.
{"formula": "Ag2Ga2Sn", "space_group": "P4/mbm", "property": "orbital make-up of the electronic states", "method": {"name": "r²SCAN, with Löwdin's projections of the states", "program": "our DFT code", "known_error": "In our tests on 61 crystals, our DFT code and VASP agreed within 0.05 eV on a centre and 1 point on a share nine times in ten, but another choice of orbitals often changes a share by 10 to 60% of itself, and typically moves a centre by 0.1 eV, or by 0.3 for an early metal's d and 0.7 for a metal's p."}, "notes": ["Our DFT code projects the states on free atoms' orbitals, made orthogonal by Löwdin's method, and our own script averages over energy, so counts and shares are approximate.", "A shell's centre is the mean energy of the middle 80% of its filled states, over all its element's atoms, and its marks are the means around their 10% and 90% points. Its count includes its share of the bonds, so a formally empty shell has one too.", "Energies are from the Fermi level, and states are counted down to −12 eV, or −17 for Ga 4s, Ga 4p, Sn 5s and Sn 5p. A shell may have gaps between its marks, so its centre is a mean and needn't be a level. Weight in a distant band can pull a mark far out, and the centre too.", "Densities of states are of both spins, and are converged to about 5%, except beside narrow peaks and in dips. Those at the Fermi level are averaged over about 0.1 eV, so beside a steep edge they take in its tail.", "The rest of the states lies in shells that aren't named, such as most elements' outer s, or in no orbital, as between the atoms. Most metals' empty p shells aren't projected on, so their neighbours' counts and shares take in part of that weight.", "These states are calculated without spin–orbit coupling, which would split Sn 5p.", "The remaining notes are on the crystal's structure and ground state.", "r²SCAN puts grey tin, the reference for Sn, about 0.1 eV per atom too far below white tin, the metal (against the real difference in Mehl et al., arXiv:2010.07168). So a metal's formation energy can be about 0.1 eV too high for each Sn atom, as our fit to measured intermetallics also finds, with a wide scatter. That changes its energy above the hull only where elemental Sn is a competing phase."], "values": {"filled_shells": {"Ag 4d": {"electrons_per_atom": 9.7, "centre_eV": -5.35, "lower_mark_eV": -6.4, "upper_mark_eV": -4.2}, "Ga 4s": {"electrons_per_atom": 1.5, "centre_eV": -5.63, "lower_mark_eV": -9.1, "upper_mark_eV": -1.0}, "Ga 4p": {"electrons_per_atom": 2.1, "centre_eV": -3.84, "lower_mark_eV": -8.2, "upper_mark_eV": -0.7}, "Sn 5s": {"electrons_per_atom": 1.6, "centre_eV": -6.55, "lower_mark_eV": -10.0, "upper_mark_eV": -1.8}, "Sn 5p": {"electrons_per_atom": 2.3, "centre_eV": -3.43, "lower_mark_eV": -8.2, "upper_mark_eV": -0.5}}, "states_at_the_fermi_level_per_eV_per_atom": 0.36, "mean_states_per_eV_per_atom_in_ranges_from_the_fermi_level": {"−1.5 to 0 eV": 0.35, "−0.3 to 0 eV": 0.39, "0 to 0.3 eV": 0.35, "0 to 1.5 eV": 0.39}, "shares_at_the_fermi_level_percent": {"Ga 4p": 34, "Sn 5p": 25, "Ga 4s": 17, "Ag 4d": 7, "Sn 5s": 5, "the rest": 12}, "states_at_the_fermi_level_per_eV_per_atom_of_its_element": {"Ag 4d": 0.06, "Ga 4s": 0.15, "Ga 4p": 0.3, "Sn 5s": 0.09, "Sn 5p": 0.45}}, "structure": {"cell": {"a": 7.97, "c": 3.081}, "sites": [["Ag", "4g", 0.1279, 0.6279, 0], ["Ga", "4h", 0.3294, 0.8294, 0.5], ["Sn", "2a", 0, 0, 0]], "relaxed_in": "r²SCAN", "starting_structure": "a calculated one from the Alexandria database"}, "ground_state": {"method": "r²SCAN", "program": "our DFT code", "energy_above_hull_meV_per_atom": 161, "magnetic_order": "none"}, "notes_on_the_results": {"notes": ["Within 1.5 eV of the Fermi level the density of states, per eV and atom and averaged over about 0.1 eV, is highest (0.43) at +0.80 eV. Within 1.5 eV of the Fermi level it is lowest (0.28) at −1.35 eV."]}, "run_times": {"this_property": ["Our DFT code, r²SCAN single point with density of states (10 atoms, 300 k-points, 1,701-point k-mesh for the density of states): 27 s on 16 vCPUs (Intel Xeon)."]}}